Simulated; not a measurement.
{"material": "amorphous As₃₁Ge₉Te₆₀", "family": "selector and phase-change alloys", "design": {"base": "Te", "second": "Ge", "second_percent": 9, "third": "As", "third_percent": 31, "fourth": null, "fourth_percent": 0}, "nominal_atomic_percent": {"As": 31.0, "Ge": 9.0, "Te": 60.0}, "method": "A learned potential (a NEP) cooled 6 melts of about 100 atoms (starting temperature 1200 K) at 0.7 K/ps, under 0.3 GPa, and another, PET-MAD, annealed them. r²SCAN+rVV10 then relaxed each glass's atoms and volume at 0 K. The melts were cooled under a load, which was chosen to bring six trial glasses near their measured densities. So fast a quench leaves more disorder than a real glass has, and the composition may really crystallise or unmix. The cells were relaxed in r²SCAN+rVV10 at one k-point, without spin, first by VASP and then more tightly by our DFT code, which moved a cell's atoms by up to 1.07 Å. The density, the neighbours, the spectrum and HSE06's levels are our DFT code's, of the cells as it left them. The moduli, the formation energy and any dielectric constant are VASP's, of the cells as VASP had left them. A cell counts as relaxed if no force is over 0.15 eV/Å. A learned potential proposes how the ions follow a strain or a field, and directions in which it slides are pinned. That can leave one cell's modulus a fifth too high. The moduli are Voigt's averages, an upper bound. Neighbours are counted within 0.4 Å of the sum of their covalent radii but not across four-membered rings, and their means are over the atoms. The mean bond length averages each kind of bond's median. The formation energy is from the elements' crystals and molecules, whose runs had their own cutoff and k-meshes, with no correction. The electrons' responses are plain r²SCAN's. The spectrum is our DFT code's, of independent electrons on a 2×2×2 mesh, with the empty bands raised by HSE06's shift. Tauc's line is fitted where α is 100,000 to 400,000 per cm. The index is at 1550 nm, from that spectrum alone. The index leaves out the defects' absorption, below the Tauc gap or under 0.25 eV in r²SCAN. From that cut up to the foot of the range of Tauc's fit, or to 0.2 eV above the cut if that is higher, ε₂ is capped by a curve of Tauc's form, (1 − cut/E)², which is scaled to meet the spectrum there, so that ε₂ falls to zero with no step. That shape is a choice. The index's standard error holds the cut and the cap still. A nearly gapless cell's index can be a fifth from the others'. The gap between a cell's HSE06 levels is left out where its gap at Γ in r²SCAN+rVV10 is under 0.25 eV, as such a cell may have a lower state with spin. In plain r²SCAN the mean gap of the cells whose HSE06 gaps are given is 0.55 eV at Γ, but 0.39 eV on the spectrum's mesh, so a gap at Γ can overstate a cell's band gap.", "check_against_measurements": {"summary": "Against measurements on chalcogenide films and glasses, this method's mean error, and its root-mean-square error in a change, were: density 3% low and 4% (32 cases, and 1 with no value); Young's modulus 14% low and 20% (32 cases); index 7% high and 11% (18 cases); dielectric constant κ 4% high and 24% (8 cases, and 2 with no value); Tauc gap 22% low and 29% (27 cases). Over amorphous materials of all sorts, they were 1% high and 2% for 50 bond lengths, and 1% high and 13% for 53 coordination numbers. Between like materials the Tauc gap did no better than predicting no change. There were too few cases to judge dielectric constant κ. No formation energy or thermal conductivity was compared. The check didn't have the cap on the spectrum, or our DFT code's relaxation, spectra and levels, so the errors with those are untested.", "properties": {"density": {"bar": "met", "least_change_taken_as_resolved": "10%"}, "Young's modulus": {"bar": "missed, with an error in a change of 20%, against a bar of 13% and 44% for predicting no change", "least_change_taken_as_resolved": "22%"}, "refractive index": {"bar": "missed, with an error in a change of 11%, against a bar of 3.5% and 22% for predicting no change", "least_change_taken_as_resolved": "13%"}, "mean bond length": {"bar": "missed, with an error in a change of 2.7% among films, against a bar of 2% and 22% for predicting no change", "least_change_taken_as_resolved": "4%"}, "mean coordination number": {"bar": "missed, with an error in a change of 13% (15% among films), against a bar of 10% and 69% for predicting no change", "least_change_taken_as_resolved": "17%"}}, "failed": {"Tauc gap, between like materials": "an error in a change of 29%, against a bar of 9% and 24% for predicting no change"}}, "density_g_per_cm3": {"mean": 5.389, "standard_error": 0.011, "cells": 6}, "youngs_modulus_gpa": null, "refractive_index": {"mean": 4.325, "standard_error": 0.064, "cells": 6}, "tauc_gap_ev": {"mean": 0.686, "standard_error": 0.029, "cells": 6}, "mean_coordination": {"mean": 2.53, "standard_error": 0.009, "cells": 6}, "mean_bond_length_angstrom": {"mean": 2.643, "standard_error": 0.002, "cells": 6}, "formation_energy_ev_per_atom": {"mean": 0.099, "standard_error": 0.002, "cells": 6}, "reuss_lower_bound_on_youngs_modulus_gpa": null, "neighbours": {"As": {"As": {"number": 1.129, "median_distance_angstrom": 2.499}, "Ge": {"number": 0.258, "median_distance_angstrom": 2.481}, "Te": {"number": 1.651, "median_distance_angstrom": 2.645}}, "Ge": {"As": {"number": 0.889, "median_distance_angstrom": 2.481}, "Ge": {"number": 0.037, "median_distance_angstrom": 2.489}, "Te": {"number": 2.944, "median_distance_angstrom": 2.625}}, "Te": {"As": {"number": 0.853, "median_distance_angstrom": 2.645}, "Ge": {"number": 0.442, "median_distance_angstrom": 2.625}, "Te": {"number": 0.772, "median_distance_angstrom": 2.826}}}, "spectrum": {"note": "Near and below the gap it includes the defect states that so fast a quench leaves. There one cell's transition can dominate, and so coarse a mesh can exaggerate it.", "photon_energy_ev": [0.2, 0.7, 1.2, 1.7, 2.2, 2.7, 3.2, 3.7], "epsilon_2": [0.0, 5.111, 6.831, 12.854, 15.972, 16.052, 14.594, 12.905]}, "each_cells_hse06_gap_between_levels_at_gamma_ev": [0.83, null, null, 1.093, 0.492, null], "hse06_shift_of_the_spectrum_ev": 0.301, "each_cells_refractive_index": [4.507, 4.335, 4.245, 4.052, 4.418, 4.384], "notes_on_the_results": {"why_null": "Values of youngs_modulus_gpa and reuss_lower_bound_on_youngs_modulus_gpa that aren't known to be sound are left out.", "remarks": ["Cell 1 gave no response to a field. As VASP had left it, its electrons didn't converge along every axis, and its response is left out.", "Cell 2 gave no response to a field. As VASP had left it, its gap in r²SCAN is under 0.25 eV, which is too narrow for a finite field.", "Cell 3 gave no response to a field. As VASP had left it, its gap in r²SCAN is under 0.25 eV, which is too narrow for a finite field.", "Cell 4 gave no response to a field. The electrons didn't reach self-consistency.", "HSE06's highest filled and lowest empty levels at Γ may be a defect's.", "HSE06's shift is how much further apart it puts the six levels on each side of the gap, on average, than r²SCAN does.", "Tauc's line is fitted to the cells' mean r²SCAN spectrum of independent electrons, raised by HSE06's shift, where α is 100,000 to 400,000 cm⁻¹.", "The cells that have a spectrum have a mean density of 5.389 g/cm³.", "These cells' mean spectrum absorbs at the index's wavelength (α is about 40,000 cm⁻¹, before any cap), so that figure is the real part.", "The index depends on the place and the shape of its cut. With a linear ramp from 0.2 eV below the cut to 0.2 eV above it, in place of the cap, it would be 4.289."]}, "run_times": ["melt and quench on a learned NEP in LAMMPS, and an anneal on PET-MAD-S 1.6, 6 runs (98 to 102 atoms): 755 to 1,048 s each on 4 vCPUs (AMD EPYC, Intel Xeon).", "r²SCAN+rVV10 relaxation in our DFT code, 6 runs (98 to 102 atoms): 79 to 406 s each on 8 vCPUs (AMD EPYC, Intel Xeon).", "r²SCAN optical spectrum and HSE06 levels in our DFT code, 6 runs (98 to 102 atoms): 111 to 208 s each on 16 vCPUs (AMD EPYC, Intel Xeon)."]}